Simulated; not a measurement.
{"formula": "Zr2Mo3Mn", "space_group": "R-3m", "property": "Bader charges", "method": {"name": "r²SCAN, with Bader's analysis of the density", "program": "our DFT code", "known_error": "In our tests on over 100 crystals, our DFT code's and VASP's mean charges of an element differed by 0.01 e in the median, and by about 0.3 e at most, in perchlorates, where our DFT code's match a calculation with all the electrons."}, "notes": ["A Bader charge is not an oxidation state: in a salt it's usually smaller, and in an alloy it also counts how the atoms share the space.", "Our own script averages the atoms' charges, and gives any maximum of the density on a bond between two like atoms of a non-metal or metalloid to those atoms.", "Electrons between the atoms, as in an electride, count as an atom's unless the density has a maximum there.", "The remaining notes are on the crystal's structure and ground state.", "r²SCAN can give a metal moments that are too large, or that the real one lacks, and can choose the wrong order."], "structure": {"cell": {"a": 5.256, "c": 13.33}, "sites": [["Zr", "6c", 0, 0, 0.375], ["Mo", "9d", 0.5, 0, 0.5], ["Mn", "3a", 0, 0, 0]], "relaxed_in": "r²SCAN", "starting_structure": "a calculated one from the Alexandria database"}, "values": {"mean_charges_e": {"Zr": 1.38, "Mo": -0.8, "Mn": -0.35}, "mean_basin_volumes_Å3": {"Zr": 15.1, "Mo": 20.2, "Mn": 15.5}}, "ground_state": {"method": "r²SCAN", "program": "our DFT code", "energy_above_hull_meV_per_atom": 25, "magnetic_order": "antiferromagnetic"}, "run_times": {"this_property": ["Our DFT code, r²SCAN single point with Bader charges (12 atoms, 500 k-points, spin-polarised): 19 s on 16 vCPUs (AMD EPYC)."]}}